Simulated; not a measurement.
{"material": "amorphous Ga₂₉Te₅₉S₁₂", "family": "selector and phase-change alloys", "design": {"base": "Te", "second": "S", "second_percent": 12, "third": "Ga", "third_percent": 29, "fourth": null, "fourth_percent": 0}, "nominal_atomic_percent": {"Ga": 29.0, "S": 12.0, "Te": 59.0}, "method": "One cell of this glass, which learned potentials quenched from the melt and DFT then relaxed. One cell's values scatter about the glass's. The melts were cooled under a load, which was chosen to bring six trial glasses near their measured densities. So fast a quench leaves more disorder than a real glass has, and the composition may really crystallise or unmix. The cells were relaxed in r²SCAN+rVV10 at one k-point, without spin, first by VASP and then more tightly by our DFT code, which moved this cell's atoms by up to 0.81 Å. The density, the neighbours, the spectrum and HSE06's levels are our DFT code's, of the cells as it left them. The moduli, the formation energy and any dielectric constant are VASP's, of the cells as VASP had left them. A cell counts as relaxed if no force is over 0.15 eV/Å. A learned potential proposes how the ions follow a strain or a field, and directions in which it slides are pinned. That can leave one cell's modulus a fifth too high. The moduli are Voigt's averages, an upper bound. Neighbours are counted within 0.4 Å of the sum of their covalent radii but not across four-membered rings, and their means are over the atoms. The mean bond length averages each kind of bond's median. The formation energy is from the elements' crystals and molecules, whose runs had their own cutoff and k-meshes, with no correction. The electrons' responses are plain r²SCAN's. The spectrum is our DFT code's, of independent electrons on a 2×2×2 mesh, with the empty bands raised by HSE06's shift. Tauc's line is fitted where α is 100,000 to 400,000 per cm. The index is at 1550 nm, from that spectrum alone. The index leaves out the defects' absorption, below the Tauc gap or under 0.25 eV in r²SCAN. From that cut up to the foot of the range of Tauc's fit, or to 0.2 eV above the cut if that is higher, ε₂ is capped by a curve of Tauc's form, (1 − cut/E)², which is scaled to meet the spectrum there, so that ε₂ falls to zero with no step. That shape is a choice. The cut, and the share of ε₂ that the cap keeps, are the whole glass's. A nearly gapless cell's index can be a fifth from the others'. In plain r²SCAN this cell's gap is 0.38 eV at Γ, but 0.24 eV on the spectrum's mesh, so a gap at Γ overstates its band gap.", "check_against_measurements": {"summary": "Against measurements on chalcogenide films and glasses, this method's mean error, and its root-mean-square error in a change, were: density 3% low and 4% (32 cases, and 1 with no value); Young's modulus 14% low and 20% (32 cases); index 7% high and 11% (18 cases); dielectric constant κ 4% high and 24% (8 cases, and 2 with no value); Tauc gap 22% low and 29% (27 cases). Over amorphous materials of all sorts, they were 1% high and 2% for 50 bond lengths, and 1% high and 13% for 53 coordination numbers. Between like materials the Tauc gap did no better than predicting no change. There were too few cases to judge dielectric constant κ. No formation energy or thermal conductivity was compared. The check didn't have the cap on the spectrum, or our DFT code's relaxation, spectra and levels, so the errors with those are untested.", "properties": {"density": {"bar": "met", "least_change_taken_as_resolved": "10%"}, "Young's modulus": {"bar": "missed, with an error in a change of 20%, against a bar of 13% and 44% for predicting no change", "least_change_taken_as_resolved": "22%"}, "refractive index": {"bar": "missed, with an error in a change of 11%, against a bar of 3.5% and 22% for predicting no change", "least_change_taken_as_resolved": "13%"}, "mean bond length": {"bar": "missed, with an error in a change of 2.7% among films, against a bar of 2% and 22% for predicting no change", "least_change_taken_as_resolved": "4%"}, "mean coordination number": {"bar": "missed, with an error in a change of 13% (15% among films), against a bar of 10% and 69% for predicting no change", "least_change_taken_as_resolved": "17%"}}, "failed": {"Tauc gap, between like materials": "an error in a change of 29%, against a bar of 9% and 24% for predicting no change"}}, "atoms_in_the_cell": {"Ga": 30, "S": 12, "Te": 60}, "density_g_per_cm3": 5.149, "youngs_modulus_gpa": null, "mean_coordination": 2.961, "mean_bond_length_angstrom": 2.611, "formation_energy_ev_per_atom": -0.267, "refractive_index": 3.378, "tauc_gap_ev": 0.862, "bulk_modulus_gpa": null, "shear_modulus_gpa": null, "hse06_gap_between_levels_at_gamma_ev": 0.579, "failures": ["It gave no response to a field. As VASP had left it, its gap in r²SCAN is under 0.25 eV, which is too narrow for a finite field."], "structure_from_the_learned_potential": {"cubic_cell_side_angstrom": 14.856, "positions_angstrom": {"Ga": [[4.995, 9.094, 9.744], [5.509, 2.265, 0.845], [12.797, 13.83, 2.345], [7.23, 6.499, 6.572], [1.562, 1.576, 10.4], [4.177, 0.005, 13.07], [0.729, 10.577, 3.302], [12.545, 2.128, 9.562], [13.463, 3.701, 12.275], [14.722, 4.594, 0.723], [0.114, 8.762, 6.575], [6.804, 14.287, 10.867], [12.133, 1.044, 6.121], [0.919, 9.121, 10.201], [10.802, 13.885, 9.362], [10.442, 11.674, 0.736], [1.994, 1.294, 1.026], [6.725, 4.065, 4.037], [14.416, 12.547, 8.605], [3.088, 4.416, 2.634], [10.868, 5.435, 11.198], [3.333, 9.582, 13.198], [6.346, 7.17, 12.617], [2.034, 12.814, 0.924], [3.399, 12.497, 10.25], [11.41, 7.671, 8.144], [1.18, 6.576, 12.528], [14.745, 2.682, 3.536], [7.658, 14.439, 14.784], [0.341, 6.404, 3.94]], "S": [[12.736, 4.425, 10.163], [0.372, 10.304, 8.372], [5.332, 0.023, 0.193], [14.79, 2.343, 1.243], [13.606, 1.9, 7.603], [10.53, 1.215, 9.957], [0.525, 4.506, 13.38], [5.371, 9.235, 12.024], [1.375, 5.87, 1.881], [5.017, 13.087, 11.864], [3.349, 3.098, 0.652], [2.542, 7.626, 13.982]], "Te": [[8.085, 10.145, 6.604], [7.744, 11.807, 0.443], [7.279, 7.997, 8.828], [2.578, 14.467, 2.855], [14.46, 11.844, 1.26], [5.955, 4.296, 6.552], [1.679, 14.498, 13.78], [2.279, 2.879, 4.579], [10.83, 9.751, 6.599], [13.946, 0.349, 4.331], [2.866, 5.295, 10.759], [8.945, 1.003, 1.762], [9.871, 2.209, 5.117], [8.738, 7.665, 13.469], [9.905, 6.012, 6.612], [7.227, 14.522, 6.97], [14.078, 7.869, 11.626], [4.73, 14.063, 5.879], [10.738, 13.757, 6.74], [11.394, 9.276, 0.371], [13.822, 6.714, 7.667], [8.233, 0.715, 12.578], [5.879, 1.031, 9.034], [3.005, 9.345, 2.864], [7.695, 12.481, 3.32], [3.922, 2.086, 11.551], [6.284, 1.594, 3.224], [11.273, 4.283, 13.546], [1.403, 12.048, 5.333], [9.125, 11.144, 12.296], [8.681, 4.01, 10.665], [11.724, 0.565, 0.515], [4.765, 5.652, 13.949], [8.175, 6.683, 1.16], [14.042, 1.225, 11.627], [1.349, 3.756, 8.919], [4.626, 11.215, 8.392], [5.214, 11.808, 4.394], [9.284, 4.427, 3.406], [2.683, 8.718, 5.803], [6.931, 3.827, 14.187], [1.818, 14.175, 8.897], [12.306, 5.154, 1.405], [6.931, 8.331, 4.755], [13.858, 8.732, 4.114], [2.88, 7.577, 9.101], [11.177, 13.239, 13.649], [3.91, 10.986, 0.496], [5.238, 5.85, 2.819], [12.675, 12.464, 10.464], [10.974, 12.221, 3.239], [13.58, 12.345, 6.146], [2.267, 5.928, 5.616], [9.703, 3.482, 7.743], [1.727, 11.086, 11.787], [9.849, 8.526, 2.497], [13.192, 4.714, 4.181], [8.499, 12.44, 9.891], [6.483, 5.635, 10.34], [10.642, 7.92, 10.623]]}}, "structure_relaxed_by_dft": {"cubic_cell_side_angstrom": 14.839, "positions_angstrom": {"Ga": [[5.033, 9.039, 9.72], [5.461, 2.166, 0.916], [12.818, 13.941, 2.314], [7.223, 6.572, 6.516], [1.532, 1.505, 10.393], [4.154, 14.825, 13.102], [0.746, 10.497, 3.211], [12.518, 2.092, 9.486], [13.441, 3.626, 12.216], [14.601, 4.539, 0.657], [0.008, 8.693, 6.595], [6.798, 14.364, 10.901], [12.169, 0.992, 6.05], [0.914, 9.049, 10.247], [10.887, 13.816, 9.368], [10.446, 11.746, 0.674], [1.948, 1.224, 1.132], [6.519, 4.269, 3.911], [14.452, 12.452, 8.684], [2.951, 4.484, 2.449], [10.813, 5.341, 11.132], [3.413, 9.423, 13.155], [6.441, 7.019, 12.592], [2.096, 12.787, 0.968], [3.433, 12.445, 10.292], [11.28, 7.684, 8.198], [1.276, 6.446, 12.524], [14.58, 2.69, 3.635], [7.626, 14.407, 0.119], [0.159, 6.36, 3.843]], "S": [[12.707, 4.359, 10.126], [0.418, 10.242, 8.411], [5.305, 14.785, 0.25], [14.772, 2.328, 1.358], [13.644, 1.781, 7.579], [10.491, 1.171, 9.806], [0.526, 4.38, 13.341], [5.453, 9.09, 12.012], [1.218, 5.912, 1.786], [5.049, 13.088, 11.902], [3.307, 3.016, 0.67], [2.714, 7.445, 13.965]], "Te": [[7.979, 10.216, 6.585], [7.732, 11.769, 0.527], [7.321, 8.025, 8.789], [2.792, 14.405, 2.899], [14.495, 11.888, 1.262], [5.955, 4.366, 6.479], [1.669, 14.463, 13.83], [2.208, 3.188, 4.639], [10.72, 9.794, 6.69], [14.1, 0.246, 4.374], [2.888, 5.223, 10.659], [8.944, 1.045, 1.849], [10.234, 2.313, 4.9], [8.773, 7.434, 13.633], [9.896, 6.114, 6.478], [7.469, 14.83, 7.155], [14.127, 7.774, 11.728], [4.976, 14.204, 6.134], [10.994, 13.554, 6.731], [11.493, 9.369, 0.199], [13.677, 6.706, 7.722], [8.315, 0.731, 12.74], [5.869, 1.208, 9.16], [3.058, 9.361, 2.686], [7.681, 12.285, 3.388], [3.835, 2.078, 11.612], [6.284, 1.701, 3.308], [11.218, 4.14, 13.46], [1.578, 11.673, 5.427], [9.075, 11.286, 12.215], [8.678, 3.912, 10.486], [11.706, 0.709, 0.535], [4.88, 5.348, 13.786], [7.944, 7.244, 1.491], [13.994, 1.138, 11.578], [1.306, 3.671, 8.903], [4.732, 11.228, 8.448], [5.175, 11.972, 4.505], [8.856, 4.975, 2.917], [2.58, 8.964, 5.776], [6.972, 3.472, 14.079], [1.842, 14.084, 8.904], [12.162, 4.974, 1.293], [6.696, 8.472, 4.8], [13.791, 8.739, 4.082], [2.866, 7.547, 9.065], [10.826, 13.42, 13.477], [3.958, 10.931, 0.448], [4.934, 6.042, 2.793], [12.693, 12.354, 10.526], [11.056, 12.272, 3.161], [13.536, 12.217, 6.24], [1.967, 5.822, 5.664], [9.792, 3.516, 7.392], [1.79, 10.998, 11.828], [10.226, 8.639, 2.463], [13.018, 4.703, 4.18], [8.458, 12.585, 9.8], [6.576, 5.649, 10.287], [10.643, 7.875, 10.734]]}}, "structure_as_vasp_had_left_it": {"cubic_cell_side_angstrom": 14.822, "positions_angstrom": {"Ga": [[5.003, 9.073, 9.687], [5.513, 2.164, 0.935], [12.704, 13.861, 2.274], [7.196, 6.517, 6.527], [1.543, 1.55, 10.397], [4.144, 14.798, 13.092], [0.724, 10.426, 3.166], [12.495, 2.171, 9.468], [13.439, 3.688, 12.23], [14.659, 4.571, 0.69], [0.058, 8.673, 6.542], [6.774, 14.351, 10.897], [12.148, 1.072, 6.009], [0.87, 9.067, 10.219], [10.824, 13.863, 9.285], [10.406, 11.581, 0.66], [1.976, 1.252, 1.108], [6.636, 4.005, 4.112], [14.437, 12.484, 8.62], [3.061, 4.417, 2.555], [10.877, 5.526, 11.137], [3.37, 9.478, 13.134], [6.449, 7.095, 12.506], [2.027, 12.771, 0.954], [3.405, 12.446, 10.249], [11.359, 7.723, 8.1], [1.272, 6.5, 12.531], [14.661, 2.678, 3.599], [7.625, 14.294, 0.058], [0.263, 6.323, 3.896]], "S": [[12.73, 4.43, 10.136], [0.396, 10.255, 8.359], [5.304, 14.759, 0.251], [14.757, 2.328, 1.315], [13.584, 1.957, 7.506], [10.474, 1.227, 9.828], [0.568, 4.409, 13.339], [5.409, 9.159, 11.976], [1.344, 5.873, 1.852], [5.021, 13.057, 11.876], [3.357, 3.035, 0.676], [2.694, 7.505, 13.976]], "Te": [[8.012, 10.154, 6.48], [7.686, 11.642, 0.388], [7.3, 8.043, 8.748], [2.74, 14.387, 2.9], [14.422, 11.823, 1.223], [5.929, 4.297, 6.634], [1.644, 14.467, 13.804], [2.258, 3.029, 4.65], [10.773, 9.808, 6.548], [13.993, 0.262, 4.304], [2.907, 5.269, 10.688], [8.928, 0.936, 1.814], [9.839, 2.226, 5.051], [8.81, 7.682, 13.394], [9.882, 6.073, 6.535], [7.412, 14.754, 7.202], [14.083, 7.8, 11.734], [4.925, 14.177, 6.14], [10.876, 13.672, 6.643], [11.475, 9.175, 0.376], [13.744, 6.691, 7.7], [8.282, 0.724, 12.705], [5.817, 1.235, 9.191], [3.075, 9.346, 2.699], [7.579, 12.204, 3.288], [3.848, 2.1, 11.635], [6.207, 1.522, 3.332], [11.255, 4.347, 13.487], [1.47, 11.745, 5.339], [9.009, 11.231, 12.177], [8.72, 4.039, 10.664], [11.63, 0.667, 0.495], [4.963, 5.457, 13.867], [7.741, 7.208, 1.098], [13.966, 1.191, 11.551], [1.38, 3.708, 8.895], [4.69, 11.241, 8.387], [5.118, 11.933, 4.52], [9.161, 4.43, 3.429], [2.626, 8.806, 5.746], [7.051, 3.587, 14.201], [1.835, 14.123, 8.866], [12.235, 5.095, 1.346], [6.757, 8.33, 4.698], [13.775, 8.657, 4.054], [2.844, 7.571, 9.055], [10.816, 13.278, 13.471], [3.933, 10.966, 0.447], [5.178, 5.842, 2.898], [12.639, 12.388, 10.418], [10.951, 12.197, 3.153], [13.599, 12.209, 6.121], [2.123, 5.857, 5.669], [9.731, 3.569, 7.674], [1.736, 11.034, 11.79], [9.851, 8.511, 2.459], [13.089, 4.662, 4.221], [8.411, 12.591, 9.731], [6.537, 5.657, 10.243], [10.672, 8.027, 10.595]]}}, "notes_on_the_results": {"why_null": "Values of youngs_modulus_gpa, bulk_modulus_gpa and shear_modulus_gpa that aren't known to be sound are left out."}, "run_times": ["melt and quench on a learned NEP in LAMMPS, and an anneal on PET-MAD-S 1.6, 6 runs (98 to 102 atoms): 974 to 1,179 s each on 4 vCPUs (AMD EPYC).", "r²SCAN+rVV10 relaxation in our DFT code, 6 runs (98 to 102 atoms): 129 to 278 s each on 8 vCPUs (AMD EPYC, Intel Xeon).", "r²SCAN optical spectrum and HSE06 levels in our DFT code, 6 runs (98 to 102 atoms): 115 to 226 s each on 16 vCPUs (AMD EPYC, Intel Xeon)."]}